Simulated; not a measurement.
{"formula": "BaSr2SnO5", "space_group": "Immm", "property": "spin–orbit splittings at the band edges", "method": {"name": "r²SCAN with spin–orbit coupling", "program": "dft", "known_error": "In our tests on 11 semiconductors with no atom heavier than tellurium, r²SCAN's split-off energies were typically 5% under the measured ones (in Carrier and Wei, arXiv:cond-mat/0403409), while its gaps are usually too narrow, and its spin splittings have had only one test against measurement (Sakano et al., arXiv:1205.3005)."}, "notes": ["The bands, and so the gap, were made self-consistent with spin–orbit coupling, with no atom moved.", "The crystal has an inversion, which with time reversal keeps every level twofold, so no band's spins are split.", "Coordinates of k are in the reciprocal axes of the conventional cell.", "The remaining notes are on the crystal's structure and ground state.", "The gap in r²SCAN is typically 20 to 30% too narrow, by our tests."], "structure": {"cell": {"a": 4.035, "b": 6.058, "c": 11.865}, "sites": [["Ba", "2a", 0, 0, 0], ["Sr", "4j", 0.5, 0, 0.2845], ["Sn", "2c", 0.5, 0.5, 0], ["O", "2d", 0.5, 0, 0.5], ["O", "8l", 0, 0.237, 0.3716]], "relaxed_in": "r²SCAN", "starting_structure": "a calculated one from the Alexandria database"}, "values": {"r²SCAN_gap_without_the_coupling_eV": 3.4, "r²SCAN_gap_with_the_coupling_eV": 3.4, "valence_top_at": "near k = (0.25, 0, 1)", "conduction_bottom_at": "Γ", "valence_spin_splitting_meV": 0, "valence_spin_splitting_coefficient_α_eV_Å": 0, "conduction_spin_splitting_meV": 0, "conduction_spin_splitting_coefficient_α_eV_Å": 0}, "ground_state": {"method": "r²SCAN", "program": "dft", "energy_above_hull_meV_per_atom": 14, "magnetic_order": "none"}, "notes_on_the_results": {"notes": ["Without the coupling, neither edge is a threefold level that lies clear of the other bands, so no split-off energy is given."]}, "run_times": {"this_property": ["r²SCAN+SOC single point with band energies (9 atoms, 64 k-points, with a search for the band edges over many further k-points): 12 s on 16 vCPUs (AMD EPYC)."]}}